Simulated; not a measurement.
{"formula": "Ra2CeRuO6", "space_group": "Fm-3m", "property": "Mössbauer parameters", "of": {"nucleus": "99Ru"}, "method": {"name": "r²SCAN", "program": "dft", "known_error": "In our tests its isomer shifts missed 11 measured ones by 0.06 mm/s on average, of a range of 1.9."}, "notes": ["The parameters are for atoms at rest. Velocities are for the γ ray of 89.4 keV. The coupling is eQVzz, for the excited level's tabulated quadrupole moment Q of +231 mb (Stone, IAEA, INDC(NDS)-0833, 2021).", "The hyperfine field rests on the calculated magnetic order, leaves out its orbital and dipolar parts, which can be as large, and isn't given as a value. In our tests on two oxides, with parallel spins, it was 0.9 and 2.9 times the measured one.", "The isomer shift is against Ru metal, from the density at the nucleus by a straight line that is fitted to the measured shifts of 11 sites. Four of those are complex ions, which we calculated in salts of our own choice. We haven't compared this nucleus's calculated couplings with measured ones.", "Spin–orbit coupling is left out, which can move the gradients at and beside Ce. In our tests it moved some heavy elements' by next to nothing, and Bi's in Bi₂Se₃ by over half.", "The gradients are those of the magnetic state, whose order, uneven filling of the orbitals or slight distortion can give a site a gradient or an asymmetry that the structure's symmetry forbids.", "The gradient at Ru depends on how its open d shell is filled, which spin–orbit coupling, left out here, can change. In our tests on four salts of Fe with nearly degenerate d orbitals, the splittings were mostly 1.6 to 3 times too large.", "The remaining notes are on the crystal's structure and ground state.", "Nearly all the compounds of Ra from which the hull is built are copies of like elements' compounds, so a missing competing phase is likelier than usual.", "The magnetic orders were compared without spin–orbit coupling, which is strong on Ru, and can change which is lowest.", "r²SCAN can choose the wrong magnetic order, or give one to a crystal that really has none."], "caution": "The crystal's structure or ground state is in some doubt; see the notes after the results.", "values": {"sites": {"Ru": {"isomer_shift_mm_per_s": -0.23, "quadrupole_coupling_mm_per_s": -1.19, "Vzz_1e21_V_per_m2": -15.3, "asymmetry": 0, "Vzz_axis": "along ⟨111⟩", "contact_hyperfine_field_T": null}}}, "structure": {"cell": {"a": 8.511}, "sites": [["Ra", "8c", 0.25, 0.25, 0.25], ["Ce", "4a", 0, 0, 0], ["Ru", "4b", 0.5, 0.5, 0.5], ["O", "24e", 0.264, 0, 0]], "relaxed_in": "r²SCAN", "starting_structure": "a guess, made by putting other elements into another crystal's structure, with its cell estimated from like compounds, by learned potentials and a fit to DFT's volumes"}, "ground_state": {"method": "r²SCAN", "program": "dft", "energy_above_hull_meV_per_atom": 5, "magnetic_order": "ferromagnetic"}, "notes_on_the_results": {"notes": ["At Ru the calculation gives a contact hyperfine field of −35.2 T, counted as positive along the crystal's net spin moment.", "By Löwdin's projections, Ru's d orbitals hold 6.18 electrons, and dxy + dx²−y² − (dxz + dyz)/2 − dz² is −0.44, with z along the axis of Vzz. These counts move charge from anions to cations, so they compare only between sites with like neighbours, and to about 0.03 electron. A positive imbalance makes Vzz more positive, but uneven p orbitals, which aren't counted, often outweigh it.", "The structure's symmetry would allow no gradient at Ru, but the calculated crystal lies slightly off that symmetry, by too little to be shown.", "The remaining notes are on the crystal's structure and ground state.", "A distortion to a lower symmetry strains the crystal by up to 0.7% and shifts atoms by up to 0.02 Å, which is averaged out in the structure that is given.", "Without a U, the gap in r²SCAN of a compound with moments on an open d shell can be several times too narrow."]}, "run_times": {"this_property": ["r²SCAN single point with electric field gradients (10 atoms, 7×7×7 k-mesh, spin-polarised): 58 s on 4 vCPUs (Intel Xeon).", "r²SCAN single point (10 atoms, 7×7×7 k-mesh, spin-polarised): 87 s on 4 vCPUs (Intel Xeon).", "Together these used 9.7 vCPU-minutes."]}}